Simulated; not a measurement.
{"formula": "Mg2SiS4", "space_group": "Pnma", "property": "relaxed structure and formation energy", "method": {"name": "r²SCAN", "program": "dft", "known_error": "On compounds other than oxides and halides in our tests, it missed measured formation enthalpies by 0.06 eV per atom and volumes by 1.6% on average. Its competing phases and elements may have used one too. Put on one zero, their energies agreed within 0.13 meV per atom in nine of ten, but about one magnetic run in fifty ended in another state."}, "notes": ["A learned potential took the relaxation's first steps, and DFT finished it. No distortion of lower symmetry was looked for, except any that an order of spins or orbitals brings, so the crystal may be unstable against one.", "The hull is built from a list of measured and predicted phases of these elements, in the same method. Most of those were relaxed by a learned potential and then loosely by DFT, which in a few left the potential's cell as it was.", "A label such as Mg1 counts that element's sites, in the structure's order.", "The formation energy is relative to hcp Mg, diamond Si and orthorhombic S₈.", "Our list of phases has no other structure of this formula, so none was compared.", "The gap in r²SCAN is typically 20 to 30% too narrow, by our tests."], "values": {"formation_energy_eV_per_atom": -1.327, "energy_above_hull_meV_per_atom": 0, "cohesive_energy_eV_per_atom": 4.17, "band_gap_eV": 3.46, "gap_is_direct": true, "least_direct_gap_eV": 3.46, "density_g_per_cm3": 2.43, "volume_Å3_per_atom": 20.02, "magnetic_order": "none", "dimensions_of_bonding": 3, "is_polar": false, "nearest_neighbours_Å": {"Si–S": 2.11, "Mg–S": 2.56}, "neighbours": {"Mg1": "6 S (2 at 2.56, 2 at 2.60 and 2 at 2.61 Å) [MgS₆ octahedron, angles 82 to 98°]", "Mg2": "6 S (1 at 2.57, 2 at 2.62 and 3 at 2.63 Å) [MgS₆ octahedron, angles 79 to 102°]", "Si": "4 S (1 at 2.11 and 3 at 2.14 Å) [SiS₄ tetrahedron, angles 103 to 115°]", "S1": "1 Si at 2.14 Å and 3 Mg (2 at 2.56 and 1 at 2.57 Å)", "S2": "1 Si at 2.11 Å and 3 Mg (2 at 2.61 and 1 at 2.63 Å)", "S3": "1 Si at 2.14 Å and 3 Mg (1 at 2.60, 1 at 2.62 and 1 at 2.63 Å)"}, "shortest_distances_of_other_pairs_Å": {"Mg–Si": 3.25, "Mg–Mg": 3.72}, "lowest_mixture_of_other_formulas": [{"formula": "MgS", "space_group": "Fm-3m", "share_of_atoms": 0.571, "formation_energy_eV_per_atom": -1.677, "structure_is_from": "the Materials Project"}, {"formula": "SiS2", "space_group": "Ibam", "share_of_atoms": 0.429, "formation_energy_eV_per_atom": -0.759, "structure_is_from": "the Materials Project"}], "energy_above_that_mixture_meV_per_atom": -44}, "structure": {"cell": {"a": 12.722, "b": 7.434, "c": 5.926}, "sites": [["Mg", "4a", 0, 0, 0], ["Mg", "4c", 0.2312, 0.25, 0.4927], ["Si", "4c", 0.4105, 0.25, 0.9059], ["S", "4c", 0.065, 0.25, 0.739], ["S", "4c", 0.4078, 0.25, 0.2611], ["S", "8d", 0.1661, 0.5242, 0.2533]], "relaxed_in": "r²SCAN", "before_relaxation": {"source": "a calculated one from the Materials Project", "space_group": "Pnma", "cell": {"a": 12.707, "b": 7.433, "c": 5.928}, "sites": [["Mg", "4a", 0, 0, 0], ["Mg", "4c", 0.2315, 0.25, 0.4922], ["Si", "4c", 0.4106, 0.25, 0.9061], ["S", "4c", 0.0651, 0.25, 0.7384], ["S", "4c", 0.4077, 0.25, 0.2608], ["S", "8d", 0.1661, 0.5244, 0.2537]]}}, "notes_on_the_results": {"notes": ["Through its 6 S, Mg1 shares edges with 4 Mg and 2 Si, and corners with 4 Mg (Mg–S–Mg 121 to 128°) and 2 Si. Through its 6 S, Mg2 shares edges with 2 Mg and 1 Si, and corners with 8 Mg (Mg–S–Mg 121 to 131°) and 4 Si. Through its 4 S, Si shares edges with 3 Mg, and corners with 6 Mg.", "The relaxed crystal is itself among the listed phases, one from the Materials Project, and the Materials Project or the COD lists a sample in its space group.", "No moments survive from a start with parallel spins.", "The band gap is direct, at Γ."]}, "run_times": {"relaxation_and_ground_state": ["The learned potential PET-MAD, first guess at the structure, which DFT may not use (28 atoms): 9 s on 4 vCPUs (AMD EPYC).", "r²SCAN single point (28 atoms, 16 k-points, spin-polarised): 16 s on 4 vCPUs (AMD EPYC).", "r²SCAN single point (28 atoms, 105 k-points): 10 s on 16 vCPUs (AMD EPYC).", "r²SCAN relaxation (28 atoms, 16 k-points, 4 steps): 9 s on 16 vCPUs (AMD EPYC).", "r²SCAN single point with band energies (28 atoms, 16 k-points, bands at 58 k-points): 16 s on 16 vCPUs (AMD EPYC).", "r²SCAN single point with band energies (28 atoms, 16 k-points, bands at 4 k-points): 13 s on 4 vCPUs (AMD EPYC).", "Together these used 12 vCPU-minutes."]}}